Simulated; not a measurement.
{"formula": "MgGaAlTeSe3", "space_group": "P1", "property": "second-order optical susceptibility", "method": {"name": "r²SCAN perturbation theory to third order, for the electrons at low frequency with the ions held, on the structure from r²SCAN+rVV10", "program": "The DFT code, with our own scripts for the figures over directions", "known_error": "In our tests on 17 crystals with gaps over 1.5 eV in r²SCAN, a main entry was typically 15% from the one measured with infrared light and at worst 3 times it, in NaNO₂, and small entries were far rougher."}, "notes": ["The response has local fields but no excitons, and keeps r²SCAN's own gap, which is about 2.5 eV on its k-mesh, though a mesh can miss the band edges.", "d is half of χ⁽²⁾, in Voigt's notation with x along a and y in the plane of a and b. Symmetry, and Kleinman's at low frequency, gives the entries that aren't listed, and all change sign in the inverted crystal.", "A powder's d is Kurtz and Perry's root mean square over orientations, which ignores phase matching. The largest d is a size, without its sign.", "The values leave out spin–orbit coupling.", "The remaining notes are on the crystal's structure and ground state.", "The gap in r²SCAN+rVV10 is typically 20 to 30% too narrow, by our tests."], "values": {"powder_d_pm_per_V": 21.9, "largest_d_with_pump_and_harmonic_polarised_alike_pm_per_V": 33.9, "light_polarised_for_that_d": "at θ = 52° from z and φ = 141° from x", "d_pm_per_V": {"d14": -24.3, "d11": -6.82, "d13": -6.21, "d32": -5.35, "d23": 4.96, "d33": -3.47, "d22": 2.86, "d31": 2.1, "d12": 1.58, "d16": 0.19}, "refractive_indices_for_light_polarised": {"at θ = 85° from z and φ = 52° from x": 2.401, "at θ = 74° from z and φ = −39° from x": 2.415, "at θ = 17° from z and φ = 158° from x": 2.466}, "miller_ratio_pm_per_V": 0.187}, "structure": {"cell": {"a": 5.798, "b": 5.914, "c": 6.777, "alpha": 114.26, "beta": 114.51, "gamma": 91.06}, "sites": [["Mg", "1a", 0, 0, 0], ["Ga", "1a", 0.5276, 0.4895, 0.0132], ["Al", "1a", 0.7862, 0.2624, 0.5235], ["Te", "1a", 0.4071, 0.8624, 0.2974], ["Se", "1a", 0.1528, 0.1306, 0.7461], ["Se", "1a", 0.6255, 0.5963, 0.7429], ["Se", "1a", 0.9007, 0.3941, 0.2786]], "relaxed_in": "r²SCAN+rVV10", "starting_structure": "a calculated one from the Open Quantum Materials Database"}, "ground_state": {"method": "r²SCAN+rVV10", "program": "dft", "energy_above_hull_meV_per_atom": 37, "magnetic_order": "none"}, "notes_on_the_results": {"notes": ["Miller's ratio is the powder's d over the cube of the mean linear susceptibility. The run bounds its own numerical error at 0.02 pm/V in an entry of d."]}, "run_times": {"this_property": ["r²SCAN DFPT Raman tensors and χ⁽²⁾ with their ground state (7 atoms, 4×4×4 k-mesh, 180-point k-mesh for the density and further k-points of its own for the field's response): 3.1 min on 16 vCPUs (AMD EPYC)."]}}